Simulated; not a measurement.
{"formula": "C7H8O2S2", "space_group": "P2_1/c", "property": "Bader charges", "method": {"name": "r²SCAN+rVV10, with Bader's analysis of the density", "program": "our DFT code", "known_error": "In our tests on over 100 crystals, our DFT code's and VASP's mean charges of an element differed by 0.01 e in the median, and by about 0.3 e at most, in perchlorates, where our DFT code's match a calculation with all the electrons."}, "notes": ["Sites are numbered by element in the order of the structure's list, and are given only where an element's atoms differ by 0.05 e or more.", "A Bader charge is not an oxidation state: in a salt it's usually smaller, and in an alloy it also counts how the atoms share the space.", "Our own script averages the atoms' charges, and gives any maximum of the density on a bond between two like atoms of a non-metal or metalloid to those atoms.", "The remaining notes are on the crystal's structure and ground state.", "In a crystal of molecules, the gap in r²SCAN+rVV10 was typically 35 to 45% narrower than by G₀W₀ in our tests."], "values": {"mean_charges_e": {"C": -0.04, "H": 0.08, "O": -1.35, "S": 1.19}, "charges_of_unlike_sites_e": {"C1": -0.02, "C2": -0.03, "C3": -0.05, "C4": -0.06, "C5": 0.01, "C6": -0.05, "C7": -0.11, "H1": 0.06, "H2": 0.06, "H3": 0.07, "H4": 0.06, "H5": 0.06, "H6": 0.12, "H7": 0.11, "H8": 0.06, "S1": 2.49, "S2": -0.1}, "mean_basin_volumes_Å3": {"C": 9.5, "H": 6.1, "O": 16.8, "S": 18.1}}, "structure": {"cell": {"a": 6.675, "b": 10.599, "c": 10.913, "beta": 106.32}, "sites": [["C", "4e", 0.0227, 0.2106, 0.0528], ["C", "4e", 0.0652, 0.1769, 0.4892], ["C", "4e", 0.0529, 0.6248, 0.1194], ["C", "4e", 0.1214, 0.6194, 0.4872], ["C", "4e", 0.2397, 0.678, 0.725], ["C", "4e", 0.2504, 0.6794, 0.2022], ["C", "4e", 0.2744, 0.6037, 0.6145], ["H", "4e", 0.0044, 0.5354, 0.1504], ["H", "4e", 0.1249, 0.1997, 0.1492], ["H", "4e", 0.0854, 0.6564, 0.7357], ["H", "4e", 0.1285, 0.5451, 0.4201], ["H", "4e", 0.2046, 0.1261, 0.541], ["H", "4e", 0.3037, 0.5038, 0.6379], ["H", "4e", 0.2971, 0.6313, 0.2936], ["H", "4e", 0.3565, 0.6518, 0.8135], ["O", "4e", 0.3085, 0.1119, 0.7876], ["O", "4e", 0.4423, 0.1417, 0.0206], ["S", "4e", 0.4711, 0.1595, 0.8953], ["S", "4e", 0.4658, 0.647, 0.1295]], "relaxed_in": "r²SCAN+rVV10", "starting_structure": "a measured one from the Crystallography Open Database"}, "ground_state": {"method": "r²SCAN+rVV10", "program": "our DFT code", "energy_above_hull_meV_per_atom": 240, "magnetic_order": "none"}, "notes_on_the_results": {"notes": ["The remaining notes are on the crystal's structure and ground state.", "Its volume ends 7% smaller than in the measured structure from which it began. The calculation leaves out thermal and zero-point expansion."]}, "run_times": {"this_property": ["Our DFT code, r²SCAN+rVV10 single point with Bader charges (76 atoms, 60 k-points): 33 s on 16 vCPUs (AMD EPYC)."]}}